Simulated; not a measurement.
{"formula": "Ca2HfZrO6", "space_group": "P2_1/c", "property": "refractive index and optical absorption", "method": {"name": "r²SCAN by independent particles, moved to HSE06's gap, without excitons, local fields, phonons or spin–orbit coupling", "program": "dft", "known_error": "In our tests on 54 crystals with direct gaps over 1.2 eV, it missed the refractive index measured below the gap by 3% on average, while Abbe numbers were about a quarter too high, and absorption near the edge was often only half the measured."}, "notes": ["The remaining notes are on the crystal's structure and ground state.", "The gap in r²SCAN is typically 20 to 30% too narrow, by our tests."], "structure": {"cell": {"a": 5.567, "b": 5.753, "c": 9.737, "beta": 124.85}, "sites": [["Ca", "4e", 0.2367, 0.051, 0.7501], ["Hf", "2a", 0, 0, 0], ["Zr", "2d", 0.5, 0, 0.5], ["O", "4e", 0.1407, 0.2016, 0.4436], ["O", "4e", 0.2449, 0.6998, 0.444], ["O", "4e", 0.3549, 0.0401, 0.2489]], "relaxed_in": "r²SCAN", "starting_structure": "a calculated one from the Alexandria database"}, "values": {"refractive_index_at_long_wavelengths": 1.97, "electronic_permittivity": 3.89, "refractive_index_at_589_nm": 2.01, "refractive_index_at_589_nm_by_polarisation": {"nearly perpendicular to the ab plane": 1.99, "along b": 2.01, "at 3° from a": 2.01}, "birefringence_at_long_wavelengths": 0.016, "birefringence_at_589_nm": 0.017, "abbe_number": 41, "onset_of_direct_absorption_at_1_per_μm_eV": 5.99, "onset_above_band_gap_eV": 0.13, "onset_of_direct_absorption_at_10_per_μm_eV": 6.23, "direct_absorption_at_589_nm_per_μm": 0, "efficiency_of_an_ideal_solar_cell_0.5_μm_thick_by_direct_absorption_percent": 0.0}, "ground_state": {"method": "r²SCAN", "program": "dft", "energy_above_hull_meV_per_atom": 0, "magnetic_order": "none"}, "notes_on_the_results": {"notes": ["Every transition is moved up by 1.08 eV, which makes the least direct gap 5.86 eV, as in HSE06. That is also its band gap.", "The transition across r²SCAN's least direct gap, at Γ, is weak: its Kane energy 2|p|²/m is 0.54 eV, as a mean over polarisations. The first transition at that point whose mean Kane energy is 1 eV or more lies 0.22 eV higher.", "Some polarisation reaches 1 per μm at 5.91 eV, and at 6.03 eV all of them do, a spread of 0.12 eV. The first polarisation lies along b and the last at 26° from c, 90° apart.", "Up to 13 eV, the mean ε₂, smoothed, has peaks of 5.6 at 7.4 eV, 6.0 at 8.3 eV, 5.3 at 9.5 eV and 4.9 at 11.4 eV.", "The onsets share the error of HSE06's gap. In our tests on crystals other than halides to which it gave 4 to 6 eV, HSE06 missed 14 measured band gaps by 0.4 eV on average, nearly always too narrow, and 28 edges of absorption by as much, either way."]}, "run_times": {"this_property": ["HSE06 single point with band energies (20 atoms, 24 k-points, bands at 6 k-points): 44 s on 16 vCPUs (AMD EPYC).", "r²SCAN single point with independent-particle optics, 2 runs (20 atoms, 72 k-points): 32 s (1 k-point for the optics, 77 empty bands) and 13 min (97 empty bands) on 4 vCPUs (AMD EPYC).", "Together these used 65 vCPU-minutes."]}}